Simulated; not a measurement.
{"formula": "BaFe2Si2", "space_group": "I4/mmm", "property": "altermagnetism and spin splitting", "method": {"name": "r²SCAN", "program": "dft", "known_error": "Its classing of a given order agreed with a second analysis for all 137 antiferromagnets in our tests, so it is as sure as the calculated order and structure."}, "notes": ["In the calculated order, spins are opposed in all of the Fe–Fe pairs at 2.96 Å and in none at 4.18 Å. The real crystal's pattern can be another.", "The remaining notes are on the crystal's structure and ground state.", "r²SCAN puts the magnetic metals Cr, Fe and Co too low in energy beside many of their compounds, so one that has been made can seem unstable, most of all where that element is among its competing phases.", "r²SCAN can give a metal moments that are too large, or that the real one lacks, and can choose the wrong order."], "caution": "The crystal's structure or ground state is in some doubt; see the notes after the results.", "values": {"is_altermagnet": false, "largest_spin_moment_within_a_sphere_μB": 2.19}, "structure": {"cell": {"a": 4.184, "c": 11.596}, "sites": [["Ba", "2a", 0, 0, 0], ["Fe", "4d", 0, 0.5, 0.25], ["Si", "4e", 0, 0, 0.3341]], "relaxed_in": "r²SCAN", "starting_structure": "a calculated one from the Alexandria database"}, "ground_state": {"method": "r²SCAN", "program": "dft", "energy_above_hull_meV_per_atom": 139, "magnetic_order": "antiferromagnetic"}, "notes_on_the_results": {"notes": ["It isn't an altermagnet, since a translation takes one spin's atoms to the other's, which makes the two spins' bands the same at every k-point. None of the orders that were searched is one.", "The remaining notes are on the crystal's structure and ground state.", "In its magnetic order, a distortion shifts atoms by up to 0.02 Å, which is averaged out in the structure that is given."]}}